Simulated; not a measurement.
{"material": "amorphous Sc₀.₇Ge₀.₃O₁.₆₅ on GaN", "family": "amorphous insulators on GaN and silicon carbide", "design": {"channel": "GaN", "host": "Sc", "guest": "Ge", "share": 0.3, "nitrogen": 0}, "what": "one periodic stack of amorphous Sc₀.₇Ge₀.₃O₁.₆₅ and GaN(0001), with two interfaces", "formula": "Ga120Sc30Ge13H18N120O80", "method": "Quenched from the melt with the learned potential PET-MAD, and partly relaxed in r²SCAN with the channel's inner planes held. The barriers use this stack's line-up, HSE06 edges for the channel, and dielectric-dependent PBE0 edges for the vibrating glass. The channel is two mirrored halves, whose backs are capped with hydrogen and face each other across a gap.", "check_against_measurements": {"summary": "Barriers for holes were compared with 18 photoemission values from three groups, mostly of simple oxides on GaN. A change of insulator within one group's values was 0.63 eV off, against 1.03 eV for predicting no change, but among the metal oxides alone it was hardly better than predicting no change. Barriers for electrons failed the same check (1.6 eV off, no better than no change), and oxynitrides, the interface's own dipole and the other properties are unchecked.", "properties": {"barrier for holes": {"bar": "missed, with an error in a change of 0.63 eV, where 0.5 was allowed and predicting no change gives 1.03", "least_change_taken_as_resolved": "0.65 eV"}}, "failed": {"barrier for electrons": "an error in a change of 1.63 eV, against a bar of 0.50 and 1.60 for predicting no change"}}, "known_limit": "Against 12 measured cases on GaN and SiC, ten of this method's conduction edges were within about 0.8 eV, as often high as low. MgO's was about 3 eV too low, and that of an oxide of Al and Ti 1.5 eV too high. So a change in the barrier for electrons between insulators was no better than predicting none.", "caveats": ["By our own rule, a cell is partly crystallised if its cations' strongest Bragg peak is over half a perfect crystal's. Glassy ones have 0.15 to 0.4 of it, and some lie between.", "The hybrid's gaps of these glasses can miss those of real films by about 2 eV either way. Silica's is 9.9 eV against a measured 8.9 (Afanas'ev and Stesmans, 2000), and MgO's barriers on GaN are 2.3 eV for holes and 0.1 for electrons, against a measured 1.2 and 2.8 (Supardan and colleagues, 2019)."], "quench_ps": 13.8, "partly_crystallised": false, "strongest_bragg_peak_of_the_cations": 0.43, "barriers_ev": {"electrons": 1.9, "holes": 0.927}, "r2scan_gap_at_one_k_point_ev": 2.323, "largest_force_left_ev_angstrom": 0.081, "structure_from_learned_potential": {"lattice_angstrom": [[9.567, 5.524, 0.0], [-9.567, 5.524, 0.0], [0.0, 0.0, 46.18]], "sites_fractional": [["Ga", 0.0022, 0.4995, 0.608], ["Ga", 0.1672, 0.8318, 0.6075], ["Ga", 0.0022, 0.0001, 0.6052], ["Ga", 0.1701, 0.3344, 0.6068], ["Ga", 0.3359, 0.667, 0.6063], ["Ga", 0.3326, 0.1643, 0.607], ["Ga", 0.503, 0.4979, 0.6065], ["Ga", 0.6717, 0.834, 0.6066], ["Ga", 0.505, 0.005, 0.6097], ["Ga", 0.6676, 0.3337, 0.6109], ["Ga", 0.8323, 0.6648, 0.6068], ["Ga", 0.8359, 0.168, 0.6066], ["N", 0.1684, 0.6665, 0.5934], ["N", 0.3347, 0.9981, 0.5941], ["N", 0.1673, 0.167, 0.5928], ["N", 0.338, 0.5013, 0.5931], ["N", 0.5051, 0.8374, 0.5945], ["N", 0.5017, 0.3307, 0.5941], ["N", 0.6675, 0.6656, 0.5929], ["N", 0.8351, 0.0004, 0.593], ["N", 0.6679, 0.1703, 0.5945], ["N", 0.8333, 0.4977, 0.5948], ["N", 0.0005, 0.8303, 0.5932], ["N", 0.0033, 0.3348, 0.5935], ["Ga", 0.1666, 0.6666, 0.5513], ["Ga", 0.3337, 0.9995, 0.5518], ["Ga", 0.1671, 0.1671, 0.5509], ["Ga", 0.3341, 0.5002, 0.5511], ["Ga", 0.5009, 0.8346, 0.5518], ["Ga", 0.5008, 0.3328, 0.5517], ["Ga", 0.6667, 0.6664, 0.5509], ["Ga", 0.8333, 0.0001, 0.5509], ["Ga", 0.6661, 0.1674, 0.5521], ["Ga", 0.8328, 0.4988, 0.552], ["Ga", 0.0002, 0.8324, 0.5511], ["Ga", 0.0006, 0.3338, 0.5513], ["N", 0.0, 0.5, 0.5375], ["N", 0.1667, 0.8333, 0.5375], ["N", 0.0, 0.0, 0.5375], ["N", 0.1667, 0.3333, 0.5375], ["N", 0.3333, 0.6667, 0.5375], ["N", 0.3333, 0.1667, 0.5375], ["N", 0.5, 0.5, 0.5375], ["N", 0.6667, 0.8333, 0.5375], ["N", 0.5, 0.0, 0.5375], ["N", 0.6667, 0.3333, 0.5375], ["N", 0.8333, 0.6667, 0.5375], ["N", 0.8333, 0.1667, 0.5375], ["Ga", 0.0, 0.5, 0.4951], ["Ga", 0.1667, 0.8333, 0.4951], ["Ga", 0.0, 0.0, 0.4951], ["Ga", 0.1667, 0.3333, 0.4951], ["Ga", 0.3333, 0.6667, 0.4951], ["Ga", 0.3333, 0.1667, 0.4951], ["Ga", 0.5, 0.5, 0.4951], ["Ga", 0.6667, 0.8333, 0.4951], ["Ga", 0.5, 0.0, 0.4951], ["Ga", 0.6667, 0.3333, 0.4951], ["Ga", 0.8333, 0.6667, 0.4951], ["Ga", 0.8333, 0.1667, 0.4951], ["N", 0.1667, 0.6667, 0.4812], ["N", 0.3333, 1.0, 0.4812], ["N", 0.1667, 0.1667, 0.4812], ["N", 0.3333, 0.5, 0.4812], ["N", 0.5, 0.8333, 0.4812], ["N", 0.5, 0.3333, 0.4812], ["N", 0.6667, 0.6667, 0.4812], ["N", 0.8333, 1.0, 0.4812], ["N", 0.6667, 0.1667, 0.4812], ["N", 0.8333, 0.5, 0.4812], ["N", 0.0, 0.8333, 0.4812], ["N", 1.0, 0.3333, 0.4812], ["Ga", 0.1667, 0.6667, 0.4389], ["Ga", 0.3333, 1.0, 0.4389], ["Ga", 0.1667, 0.1667, 0.4389], ["Ga", 0.3333, 0.5, 0.4389], ["Ga", 0.5, 0.8333, 0.4389], ["Ga", 0.5, 0.3333, 0.4389], ["Ga", 0.6667, 0.6667, 0.4389], ["Ga", 0.8333, 1.0, 0.4389], ["Ga", 0.6667, 0.1667, 0.4389], ["Ga", 0.8333, 0.5, 0.4389], ["Ga", 0.0, 0.8333, 0.4389], ["Ga", 1.0, 0.3333, 0.4389], ["N", 0.0, 0.5, 0.425], ["N", 0.1667, 0.8333, 0.425], ["N", 0.0, 0.0, 0.425], ["N", 0.1667, 0.3333, 0.425], ["N", 0.3333, 0.6667, 0.425], ["N", 0.3333, 0.1667, 0.425], ["N", 0.5, 0.5, 0.425], ["N", 0.6667, 0.8333, 0.425], ["N", 0.5, 0.0, 0.425], ["N", 0.6667, 0.3333, 0.425], ["N", 0.8333, 0.6667, 0.425], ["N", 0.8333, 0.1667, 0.425], ["Ga", 0.0, 0.5, 0.3826], ["Ga", 0.1667, 0.8333, 0.3826], ["Ga", 0.0, 0.0, 0.3826], ["Ga", 0.1667, 0.3333, 0.3826], ["Ga", 0.3333, 0.6667, 0.3826], ["Ga", 0.3333, 0.1667, 0.3826], ["Ga", 0.5, 0.5, 0.3826], ["Ga", 0.6667, 0.8333, 0.3826], ["Ga", 0.5, 0.0, 0.3826], ["Ga", 0.6667, 0.3333, 0.3826], ["Ga", 0.8333, 0.6667, 0.3826], ["Ga", 0.8333, 0.1667, 0.3826], ["N", 0.1667, 0.6667, 0.3687], ["N", 0.3333, 1.0, 0.3687], ["N", 0.1667, 0.1667, 0.3687], ["N", 0.3333, 0.5, 0.3687], ["N", 0.5, 0.8333, 0.3687], ["N", 0.5, 0.3333, 0.3687], ["N", 0.6667, 0.6667, 0.3687], ["N", 0.8333, 1.0, 0.3687], ["N", 0.6667, 0.1667, 0.3687], ["N", 0.8333, 0.5, 0.3687], ["N", 0.0, 0.8333, 0.3687], ["N", 1.0, 0.3333, 0.3687], ["H", 0.3333, 1.0, 0.3467], ["H", 0.1667, 0.1667, 0.3467], ["H", 0.3333, 0.5, 0.3467], ["H", 0.5, 0.8333, 0.3467], ["H", 0.6667, 0.6667, 0.3467], ["H", 0.6667, 0.1667, 0.3467], ["H", 0.8333, 0.5, 0.3467], ["H", 0.0, 0.8333, 0.3467], ["H", 1.0, 0.3333, 0.3467], ["Ga", 0.0014, 0.497, 0.0004], ["Ga", 0.1692, 0.8331, 0.9978], ["Ga", 0.003, 0.9983, 0.9992], ["Ga", 0.1671, 0.3319, 0.0018], ["Ga", 0.335, 0.6663, 0.9989], ["Ga", 0.3345, 0.1687, 0.9993], ["Ga", 0.4996, 0.4986, 0.9993], ["Ga", 0.6678, 0.833, 0.0074], ["Ga", 0.5013, 0.0048, 0.9995], ["Ga", 0.6654, 0.3324, 0.0001], ["Ga", 0.8394, 0.666, 0.9991], ["Ga", 0.8298, 0.1668, 0.0025], ["N", 0.1676, 0.6659, 0.0127], ["N", 0.3306, 0.9998, 0.0136], ["N", 0.1666, 0.1651, 0.0141], ["N", 0.3341, 0.5005, 0.0138], ["N", 0.5007, 0.8345, 0.0137], ["N", 0.4989, 0.3338, 0.0141], ["N", 0.6703, 0.6657, 0.0131], ["N", 0.836, 0.9998, 0.0139], ["N", 0.6653, 0.168, 0.0153], ["N", 0.8364, 0.4993, 0.0139], ["N", 0.003, 0.8327, 0.0135], ["N", 0.001, 0.3331, 0.015], ["Ga", 0.1666, 0.667, 0.0556], ["Ga", 0.3322, 1.0, 0.0557], ["Ga", 0.1673, 0.1662, 0.0562], ["Ga", 0.3336, 0.5003, 0.0561], ["Ga", 0.4981, 0.8338, 0.0567], ["Ga", 0.4995, 0.3327, 0.0561], ["Ga", 0.6673, 0.6644, 0.0566], ["Ga", 0.8359, 0.0016, 0.0571], ["Ga", 0.6658, 0.1671, 0.0567], ["Ga", 0.8338, 0.4996, 0.0561], ["Ga", 0.0011, 0.8333, 0.0557], ["Ga", 0.0006, 0.3342, 0.0569], ["N", 0.0, 0.5, 0.0701], ["N", 0.1667, 0.8333, 0.0701], ["N", 0.0, 0.0, 0.0701], ["N", 0.1667, 0.3333, 0.0701], ["N", 0.3333, 0.6667, 0.0701], ["N", 0.3333, 0.1667, 0.0701], ["N", 0.5, 0.5, 0.0701], ["N", 0.6667, 0.8333, 0.0701], ["N", 0.5, 0.0, 0.0701], ["N", 0.6667, 0.3333, 0.0701], ["N", 0.8333, 0.6667, 0.0701], ["N", 0.8333, 0.1667, 0.0701], ["Ga", 0.0, 0.5, 0.1125], ["Ga", 0.1667, 0.8333, 0.1125], ["Ga", 0.0, 0.0, 0.1125], ["Ga", 0.1667, 0.3333, 0.1125], ["Ga", 0.3333, 0.6667, 0.1125], ["Ga", 0.3333, 0.1667, 0.1125], ["Ga", 0.5, 0.5, 0.1125], ["Ga", 0.6667, 0.8333, 0.1125], ["Ga", 0.5, 0.0, 0.1125], ["Ga", 0.6667, 0.3333, 0.1125], ["Ga", 0.8333, 0.6667, 0.1125], ["Ga", 0.8333, 0.1667, 0.1125], ["N", 0.1667, 0.6667, 0.1263], ["N", 0.3333, 1.0, 0.1263], ["N", 0.1667, 0.1667, 0.1263], ["N", 0.3333, 0.5, 0.1263], ["N", 0.5, 0.8333, 0.1263], ["N", 0.5, 0.3333, 0.1263], ["N", 0.6667, 0.6667, 0.1263], ["N", 0.8333, 1.0, 0.1263], ["N", 0.6667, 0.1667, 0.1263], ["N", 0.8333, 0.5, 0.1263], ["N", 0.0, 0.8333, 0.1263], ["N", 1.0, 0.3333, 0.1263], ["Ga", 0.1667, 0.6667, 0.1687], ["Ga", 0.3333, 1.0, 0.1687], ["Ga", 0.1667, 0.1667, 0.1687], ["Ga", 0.3333, 0.5, 0.1687], ["Ga", 0.5, 0.8333, 0.1687], ["Ga", 0.5, 0.3333, 0.1687], ["Ga", 0.6667, 0.6667, 0.1687], ["Ga", 0.8333, 1.0, 0.1687], ["Ga", 0.6667, 0.1667, 0.1687], ["Ga", 0.8333, 0.5, 0.1687], ["Ga", 0.0, 0.8333, 0.1687], ["Ga", 1.0, 0.3333, 0.1687], ["N", 0.0, 0.5, 0.1826], ["N", 0.1667, 0.8333, 0.1826], ["N", 0.0, 0.0, 0.1826], ["N", 0.1667, 0.3333, 0.1826], ["N", 0.3333, 0.6667, 0.1826], ["N", 0.3333, 0.1667, 0.1826], ["N", 0.5, 0.5, 0.1826], ["N", 0.6667, 0.8333, 0.1826], ["N", 0.5, 0.0, 0.1826], ["N", 0.6667, 0.3333, 0.1826], ["N", 0.8333, 0.6667, 0.1826], ["N", 0.8333, 0.1667, 0.1826], ["Ga", 0.0, 0.5, 0.225], ["Ga", 0.1667, 0.8333, 0.225], ["Ga", 0.0, 0.0, 0.225], ["Ga", 0.1667, 0.3333, 0.225], ["Ga", 0.3333, 0.6667, 0.225], ["Ga", 0.3333, 0.1667, 0.225], ["Ga", 0.5, 0.5, 0.225], ["Ga", 0.6667, 0.8333, 0.225], ["Ga", 0.5, 0.0, 0.225], ["Ga", 0.6667, 0.3333, 0.225], ["Ga", 0.8333, 0.6667, 0.225], ["Ga", 0.8333, 0.1667, 0.225], ["N", 0.1667, 0.6667, 0.2388], ["N", 0.3333, 1.0, 0.2388], ["N", 0.1667, 0.1667, 0.2388], ["N", 0.3333, 0.5, 0.2388], ["N", 0.5, 0.8333, 0.2388], ["N", 0.5, 0.3333, 0.2388], ["N", 0.6667, 0.6667, 0.2388], ["N", 0.8333, 1.0, 0.2388], ["N", 0.6667, 0.1667, 0.2388], ["N", 0.8333, 0.5, 0.2388], ["N", 0.0, 0.8333, 0.2388], ["N", 1.0, 0.3333, 0.2388], ["H", 0.3333, 1.0, 0.2609], ["H", 0.1667, 0.1667, 0.2609], ["H", 0.3333, 0.5, 0.2609], ["H", 0.5, 0.8333, 0.2609], ["H", 0.6667, 0.6667, 0.2609], ["H", 0.6667, 0.1667, 0.2609], ["H", 0.8333, 0.5, 0.2609], ["H", 0.0, 0.8333, 0.2609], ["H", 1.0, 0.3333, 0.2609], ["Sc", 0.5506, 0.1597, 0.6861], ["O", 0.2168, 0.1612, 0.6995], ["O", 0.2426, 0.5286, 0.9117], ["O", 0.6881, 0.8131, 0.6471], ["Sc", 0.1477, 0.4707, 0.6728], ["O", 0.7573, 0.8279, 0.7404], ["O", 0.8119, 0.6762, 0.8013], ["O", 0.1198, 0.0625, 0.8418], ["O", 0.6627, 0.6808, 0.8608], ["O", 0.1441, 0.6377, 0.8542], ["Sc", 0.3217, 0.8057, 0.8349], ["Ge", 0.6644, 0.4931, 0.6724], ["O", 0.8953, 0.1297, 0.8285], ["O", 0.4067, 0.5921, 0.7541], ["Sc", 0.8636, 0.1803, 0.8736], ["O", 0.1753, 0.0057, 0.9131], ["Ge", 0.1548, 0.8303, 0.7679], ["O", 0.5143, 0.8865, 0.7481], ["Sc", 0.3254, 0.3186, 0.6713], ["O", 0.4964, 0.0289, 0.9618], ["O", 0.3448, 0.6719, 0.6464], ["O", 0.9937, 0.784, 0.7523], ["O", 0.1666, 0.3068, 0.8069], ["Ge", 0.0431, 0.1322, 0.8156], ["O", 0.223, 0.7254, 0.7571], ["Ge", 0.73, 0.813, 0.8854], ["O", 0.3322, 0.187, 0.9586], ["O", 0.9584, 0.4149, 0.8068], ["O", 0.4626, 0.92, 0.8036], ["O", 0.8286, 0.178, 0.9635], ["Sc", 0.325, 0.689, 0.7272], ["O", 0.9631, 0.8249, 0.6903], ["Ge", 0.7833, 0.2971, 0.8094], ["O", 0.3691, 0.3273, 0.7529], ["Sc", 0.212, 0.6868, 0.9309], ["Sc", 0.4762, 0.76, 0.7845], ["O", 0.0164, 0.5132, 0.6478], ["O", 0.483, 0.7981, 0.6956], ["O", 0.6752, 0.3649, 0.7984], ["Sc", 0.5043, 0.4922, 0.8583], ["O", 0.9991, 0.9795, 0.6451], ["O", 0.1935, 0.3535, 0.6461], ["O", 0.2755, 0.9542, 0.8549], ["Sc", 0.004, 0.8353, 0.932], ["O", 0.5268, 0.1677, 0.7312], ["O", 0.8221, 0.1664, 0.6452], ["Sc", 0.8301, 0.8424, 0.7814], ["O", 0.7184, 0.2041, 0.8436], ["O", 0.669, 0.8493, 0.8007], ["O", 0.7024, 0.1116, 0.7006], ["Sc", 0.9982, 0.6506, 0.6731], ["O", 0.8518, 0.4488, 0.8664], ["Ge", 0.6736, 0.5192, 0.7908], ["O", 0.3421, 0.6714, 0.9594], ["O", 0.3716, 0.8642, 0.9111], ["Sc", 0.3067, 0.1391, 0.8765], ["O", 0.8722, 0.6699, 0.9599], ["Sc", 0.6635, 0.9176, 0.7184], ["Sc", 0.4993, 0.6594, 0.6686], ["Ge", 0.8586, 0.1559, 0.6807], ["O", 0.4755, 0.4849, 0.9038], ["O", 0.6609, 0.1108, 0.8964], ["O", 0.1793, 0.6586, 0.6946], ["O", 0.1367, 0.3076, 0.9617], ["Sc", 0.8367, 0.5013, 0.938], ["O", 0.6636, 0.5422, 0.7524], ["Sc", 0.3575, 0.0198, 0.9363], ["O", 0.6584, 0.3452, 0.6519], ["O", 0.3134, 0.6292, 0.8097], ["O", 0.823, 0.6633, 0.6477], ["O", 0.5107, 0.3571, 0.6949], ["Sc", 0.4905, 0.4921, 0.7272], ["O", 0.5143, 0.495, 0.6475], ["Sc", 0.5185, 0.3648, 0.9328], ["O", 0.6692, 0.3708, 0.9619], ["Sc", 0.5165, 0.0536, 0.7664], ["O", 0.5163, 0.4931, 0.8077], ["O", 0.5853, 0.8041, 0.9088], ["O", 0.1637, 0.8261, 0.6487], ["Sc", 0.4466, 0.6072, 0.9298], ["O", 0.7721, 0.9718, 0.869], ["Ge", 0.9823, 0.3002, 0.9476], ["O", 0.3378, 0.9984, 0.6938], ["Ge", 0.5394, 0.9301, 0.8945], ["O", 0.4551, 0.181, 0.9073], ["O", 0.0094, 0.0132, 0.7884], ["Ge", 0.2065, 0.3988, 0.8852], ["O", 0.1803, 0.8276, 0.957], ["O", 0.8172, 0.5377, 0.6959], ["O", 0.0204, 0.6529, 0.9097], ["Sc", 0.3423, 0.4305, 0.7852], ["O", 0.7038, 0.1413, 0.7884], ["Sc", 0.6685, 0.9966, 0.8256], ["O", 0.4968, 0.0102, 0.6496], ["O", 0.8392, 0.9849, 0.6891], ["Ge", 0.8519, 0.8546, 0.6652], ["Ge", 0.1126, 0.8971, 0.8379], ["O", 0.648, 0.6354, 0.6946], ["O", 0.0147, 0.9913, 0.9596], ["Sc", 0.1344, 0.4722, 0.8281], ["Sc", 0.6414, 0.2871, 0.8781], ["O", 0.5017, 0.8854, 0.8576], ["O", 0.4843, 0.2976, 0.8577], ["O", 0.8517, 0.8224, 0.9093], ["O", 0.0028, 0.3036, 0.6935], ["O", 0.0021, 0.4708, 0.9571], ["Sc", 0.3392, 0.1507, 0.7315], ["O", 0.4985, 0.51, 0.9599], ["O", 0.1483, 0.8223, 0.8071], ["O", 0.3446, 0.5029, 0.6952], ["O", 0.2227, 0.2537, 0.896], ["O", 0.2939, 0.0038, 0.7623], ["Sc", 0.3423, 0.8413, 0.6695], ["Sc", 0.1719, 0.0022, 0.673], ["Sc", 0.1563, 0.1542, 0.9357], ["O", 0.9819, 0.2435, 0.913], ["O", 0.6927, 0.4353, 0.9086], ["O", 0.0566, 0.345, 0.8636], ["Sc", 0.8267, 0.6955, 0.7251], ["Ge", 0.9889, 0.6158, 0.8708], ["O", 0.319, 0.4811, 0.8557], ["O", 0.309, 0.1591, 0.6464], ["O", 0.9771, 0.7625, 0.8575]]}, "structure_after_r2scan": {"lattice_angstrom": [[9.567, 5.524, 0.0], [-9.567, 5.524, 0.0], [0.0, 0.0, 46.18]], "sites_fractional": [["Ga", 0.0005, 0.4988, 0.6081], ["Ga", 0.1654, 0.831, 0.6076], ["Ga", 0.0005, 0.9994, 0.6054], ["Ga", 0.1685, 0.3338, 0.6067], ["Ga", 0.3341, 0.6664, 0.6063], ["Ga", 0.3311, 0.1636, 0.6071], ["Ga", 0.5019, 0.4975, 0.6066], ["Ga", 0.6697, 0.8331, 0.6068], ["Ga", 0.5034, 0.0043, 0.6098], ["Ga", 0.666, 0.3332, 0.6109], ["Ga", 0.8312, 0.6649, 0.607], ["Ga", 0.8343, 0.1669, 0.6067], ["N", 0.1668, 0.6659, 0.5935], ["N", 0.3332, 0.9974, 0.5941], ["N", 0.1658, 0.1663, 0.5929], ["N", 0.337, 0.5009, 0.5931], ["N", 0.5037, 0.8369, 0.5945], ["N", 0.5004, 0.3302, 0.5941], ["N", 0.6663, 0.665, 0.5928], ["N", 0.8335, 0.9996, 0.5931], ["N", 0.6668, 0.1699, 0.5946], ["N", 0.832, 0.4976, 0.5948], ["N", 0.9993, 0.8302, 0.5932], ["N", 0.0016, 0.3341, 0.5936], ["Ga", 0.1664, 0.6666, 0.5514], ["Ga", 0.3336, 0.9995, 0.5519], ["Ga", 0.1669, 0.167, 0.551], ["Ga", 0.3341, 0.5002, 0.5511], ["Ga", 0.5008, 0.8347, 0.5519], ["Ga", 0.5006, 0.3328, 0.5518], ["Ga", 0.6666, 0.6664, 0.551], ["Ga", 0.8332, 0.0001, 0.551], ["Ga", 0.6659, 0.1674, 0.5522], ["Ga", 0.8326, 0.4989, 0.5521], ["Ga", 0.0001, 0.8324, 0.5512], ["Ga", 0.0004, 0.3338, 0.5515], ["N", 0.0, 0.5, 0.5375], ["N", 0.1667, 0.8333, 0.5375], ["N", 0.0, 0.0, 0.5375], ["N", 0.1667, 0.3333, 0.5375], ["N", 0.3333, 0.6667, 0.5375], ["N", 0.3333, 0.1667, 0.5375], ["N", 0.5, 0.5, 0.5375], ["N", 0.6667, 0.8333, 0.5375], ["N", 0.5, 0.0, 0.5375], ["N", 0.6667, 0.3333, 0.5375], ["N", 0.8333, 0.6667, 0.5375], ["N", 0.8333, 0.1667, 0.5375], ["Ga", 0.0, 0.5, 0.4951], ["Ga", 0.1667, 0.8333, 0.4951], ["Ga", 0.0, 0.0, 0.4951], ["Ga", 0.1667, 0.3333, 0.4951], ["Ga", 0.3333, 0.6667, 0.4951], ["Ga", 0.3333, 0.1667, 0.4951], ["Ga", 0.5, 0.5, 0.4951], ["Ga", 0.6667, 0.8333, 0.4951], ["Ga", 0.5, 0.0, 0.4951], ["Ga", 0.6667, 0.3333, 0.4951], ["Ga", 0.8333, 0.6667, 0.4951], ["Ga", 0.8333, 0.1667, 0.4951], ["N", 0.1667, 0.6667, 0.4812], ["N", 0.3333, 1.0, 0.4812], ["N", 0.1667, 0.1667, 0.4812], ["N", 0.3333, 0.5, 0.4812], ["N", 0.5, 0.8333, 0.4812], ["N", 0.5, 0.3333, 0.4812], ["N", 0.6667, 0.6667, 0.4812], ["N", 0.8333, 1.0, 0.4812], ["N", 0.6667, 0.1667, 0.4812], ["N", 0.8333, 0.5, 0.4812], ["N", 0.0, 0.8333, 0.4812], ["N", 1.0, 0.3333, 0.4812], ["Ga", 0.1667, 0.6667, 0.4389], ["Ga", 0.3333, 1.0, 0.4389], ["Ga", 0.1667, 0.1667, 0.4389], ["Ga", 0.3333, 0.5, 0.4389], ["Ga", 0.5, 0.8333, 0.4389], ["Ga", 0.5, 0.3333, 0.4389], ["Ga", 0.6667, 0.6667, 0.4389], ["Ga", 0.8333, 1.0, 0.4389], ["Ga", 0.6667, 0.1667, 0.4389], ["Ga", 0.8333, 0.5, 0.4389], ["Ga", 0.0, 0.8333, 0.4389], ["Ga", 1.0, 0.3333, 0.4389], ["N", 0.0, 0.5, 0.425], ["N", 0.1667, 0.8333, 0.425], ["N", 0.0, 0.0, 0.425], ["N", 0.1667, 0.3333, 0.425], ["N", 0.3333, 0.6667, 0.425], ["N", 0.3333, 0.1667, 0.425], ["N", 0.5, 0.5, 0.425], ["N", 0.6667, 0.8333, 0.425], ["N", 0.5, 0.0, 0.425], ["N", 0.6667, 0.3333, 0.425], ["N", 0.8333, 0.6667, 0.425], ["N", 0.8333, 0.1667, 0.425], ["Ga", 0.0, 0.5, 0.3826], ["Ga", 0.1667, 0.8333, 0.3826], ["Ga", 0.0, 0.0, 0.3826], ["Ga", 0.1667, 0.3333, 0.3826], ["Ga", 0.3333, 0.6667, 0.3826], ["Ga", 0.3333, 0.1667, 0.3826], ["Ga", 0.5, 0.5, 0.3826], ["Ga", 0.6667, 0.8333, 0.3826], ["Ga", 0.5, 0.0, 0.3826], ["Ga", 0.6667, 0.3333, 0.3826], ["Ga", 0.8333, 0.6667, 0.3826], ["Ga", 0.8333, 0.1667, 0.3826], ["N", 0.1667, 0.6667, 0.3687], ["N", 0.3333, 1.0, 0.3687], ["N", 0.1667, 0.1667, 0.3687], ["N", 0.3333, 0.5, 0.3687], ["N", 0.5, 0.8333, 0.3687], ["N", 0.5, 0.3333, 0.3687], ["N", 0.6667, 0.6667, 0.3687], ["N", 0.8333, 1.0, 0.3687], ["N", 0.6667, 0.1667, 0.3687], ["N", 0.8333, 0.5, 0.3687], ["N", 0.0, 0.8333, 0.3687], ["N", 1.0, 0.3333, 0.3687], ["H", 0.3333, 1.0, 0.3467], ["H", 0.1667, 0.1667, 0.3467], ["H", 0.3333, 0.5, 0.3467], ["H", 0.5, 0.8333, 0.3467], ["H", 0.6667, 0.6667, 0.3467], ["H", 0.6667, 0.1667, 0.3467], ["H", 0.8333, 0.5, 0.3467], ["H", 0.0, 0.8333, 0.3467], ["H", 1.0, 0.3333, 0.3467], ["Ga", 0.9995, 0.4984, 0.0005], ["Ga", 0.1678, 0.8341, 0.9976], ["Ga", 0.0013, 0.9984, 0.9994], ["Ga", 0.1648, 0.3325, 0.0012], ["Ga", 0.3328, 0.6668, 0.9987], ["Ga", 0.3336, 0.1697, 0.9995], ["Ga", 0.498, 0.4996, 0.9991], ["Ga", 0.6666, 0.8338, 0.0068], ["Ga", 0.5, 0.0055, 0.9991], ["Ga", 0.6643, 0.3337, 0.9998], ["Ga", 0.8381, 0.6671, 0.9989], ["Ga", 0.8286, 0.167, 0.0023], ["N", 0.1663, 0.6671, 0.0128], ["N", 0.3296, 0.0006, 0.0136], ["N", 0.1654, 0.1665, 0.014], ["N", 0.332, 0.5008, 0.0136], ["N", 0.4994, 0.8349, 0.0135], ["N", 0.4983, 0.3352, 0.0141], ["N", 0.6689, 0.6664, 0.0131], ["N", 0.8348, 0.0003, 0.0141], ["N", 0.6644, 0.169, 0.015], ["N", 0.8348, 0.5003, 0.0139], ["N", 0.0019, 0.8332, 0.0136], ["N", 0.9998, 0.3342, 0.0149], ["Ga", 0.1663, 0.6672, 0.0555], ["Ga", 0.332, 0.0, 0.0555], ["Ga", 0.1672, 0.1667, 0.056], ["Ga", 0.3332, 0.5002, 0.0558], ["Ga", 0.498, 0.8339, 0.0565], ["Ga", 0.4995, 0.333, 0.0559], ["Ga", 0.6672, 0.6646, 0.0564], ["Ga", 0.8356, 0.0015, 0.0569], ["Ga", 0.6656, 0.1673, 0.0564], ["Ga", 0.8336, 0.4997, 0.0559], ["Ga", 0.001, 0.8333, 0.0556], ["Ga", 0.0006, 0.3343, 0.0567], ["N", 0.0, 0.5, 0.0701], ["N", 0.1667, 0.8333, 0.0701], ["N", 0.0, 0.0, 0.0701], ["N", 0.1667, 0.3333, 0.0701], ["N", 0.3333, 0.6667, 0.0701], ["N", 0.3333, 0.1667, 0.0701], ["N", 0.5, 0.5, 0.0701], ["N", 0.6667, 0.8333, 0.0701], ["N", 0.5, 0.0, 0.0701], ["N", 0.6667, 0.3333, 0.0701], ["N", 0.8333, 0.6667, 0.0701], ["N", 0.8333, 0.1667, 0.0701], ["Ga", 0.0, 0.5, 0.1125], ["Ga", 0.1667, 0.8333, 0.1125], ["Ga", 0.0, 0.0, 0.1125], ["Ga", 0.1667, 0.3333, 0.1125], ["Ga", 0.3333, 0.6667, 0.1125], ["Ga", 0.3333, 0.1667, 0.1125], ["Ga", 0.5, 0.5, 0.1125], ["Ga", 0.6667, 0.8333, 0.1125], ["Ga", 0.5, 0.0, 0.1125], ["Ga", 0.6667, 0.3333, 0.1125], ["Ga", 0.8333, 0.6667, 0.1125], ["Ga", 0.8333, 0.1667, 0.1125], ["N", 0.1667, 0.6667, 0.1263], ["N", 0.3333, 1.0, 0.1263], ["N", 0.1667, 0.1667, 0.1263], ["N", 0.3333, 0.5, 0.1263], ["N", 0.5, 0.8333, 0.1263], ["N", 0.5, 0.3333, 0.1263], ["N", 0.6667, 0.6667, 0.1263], ["N", 0.8333, 1.0, 0.1263], ["N", 0.6667, 0.1667, 0.1263], ["N", 0.8333, 0.5, 0.1263], ["N", 0.0, 0.8333, 0.1263], ["N", 1.0, 0.3333, 0.1263], ["Ga", 0.1667, 0.6667, 0.1687], ["Ga", 0.3333, 1.0, 0.1687], ["Ga", 0.1667, 0.1667, 0.1687], ["Ga", 0.3333, 0.5, 0.1687], ["Ga", 0.5, 0.8333, 0.1687], ["Ga", 0.5, 0.3333, 0.1687], ["Ga", 0.6667, 0.6667, 0.1687], ["Ga", 0.8333, 1.0, 0.1687], ["Ga", 0.6667, 0.1667, 0.1687], ["Ga", 0.8333, 0.5, 0.1687], ["Ga", 0.0, 0.8333, 0.1687], ["Ga", 1.0, 0.3333, 0.1687], ["N", 0.0, 0.5, 0.1826], ["N", 0.1667, 0.8333, 0.1826], ["N", 0.0, 0.0, 0.1826], ["N", 0.1667, 0.3333, 0.1826], ["N", 0.3333, 0.6667, 0.1826], ["N", 0.3333, 0.1667, 0.1826], ["N", 0.5, 0.5, 0.1826], ["N", 0.6667, 0.8333, 0.1826], ["N", 0.5, 0.0, 0.1826], ["N", 0.6667, 0.3333, 0.1826], ["N", 0.8333, 0.6667, 0.1826], ["N", 0.8333, 0.1667, 0.1826], ["Ga", 0.0, 0.5, 0.225], ["Ga", 0.1667, 0.8333, 0.225], ["Ga", 0.0, 0.0, 0.225], ["Ga", 0.1667, 0.3333, 0.225], ["Ga", 0.3333, 0.6667, 0.225], ["Ga", 0.3333, 0.1667, 0.225], ["Ga", 0.5, 0.5, 0.225], ["Ga", 0.6667, 0.8333, 0.225], ["Ga", 0.5, 0.0, 0.225], ["Ga", 0.6667, 0.3333, 0.225], ["Ga", 0.8333, 0.6667, 0.225], ["Ga", 0.8333, 0.1667, 0.225], ["N", 0.1667, 0.6667, 0.2388], ["N", 0.3333, 1.0, 0.2388], ["N", 0.1667, 0.1667, 0.2388], ["N", 0.3333, 0.5, 0.2388], ["N", 0.5, 0.8333, 0.2388], ["N", 0.5, 0.3333, 0.2388], ["N", 0.6667, 0.6667, 0.2388], ["N", 0.8333, 1.0, 0.2388], ["N", 0.6667, 0.1667, 0.2388], ["N", 0.8333, 0.5, 0.2388], ["N", 0.0, 0.8333, 0.2388], ["N", 1.0, 0.3333, 0.2388], ["H", 0.3333, 1.0, 0.2609], ["H", 0.1667, 0.1667, 0.2609], ["H", 0.3333, 0.5, 0.2609], ["H", 0.5, 0.8333, 0.2609], ["H", 0.6667, 0.6667, 0.2609], ["H", 0.6667, 0.1667, 0.2609], ["H", 0.8333, 0.5, 0.2609], ["H", 0.0, 0.8333, 0.2609], ["H", 1.0, 0.3333, 0.2609], ["Sc", 0.5454, 0.1577, 0.6863], ["O", 0.2112, 0.1595, 0.699], ["O", 0.2341, 0.5316, 0.9113], ["O", 0.6825, 0.8098, 0.647], ["Sc", 0.1426, 0.4678, 0.6733], ["O", 0.7449, 0.8234, 0.7405], ["O", 0.7998, 0.6747, 0.8022], ["O", 0.1067, 0.0633, 0.8425], ["O", 0.6529, 0.6833, 0.8614], ["O", 0.1343, 0.638, 0.8542], ["Sc", 0.3116, 0.8069, 0.8346], ["Ge", 0.6574, 0.4899, 0.6727], ["O", 0.8818, 0.1288, 0.8279], ["O", 0.3944, 0.5891, 0.7539], ["Sc", 0.8508, 0.1862, 0.8728], ["O", 0.1702, 0.0067, 0.9135], ["Ge", 0.1432, 0.8328, 0.7686], ["O", 0.5011, 0.8817, 0.7482], ["Sc", 0.3206, 0.317, 0.6711], ["O", 0.4926, 0.0273, 0.9615], ["O", 0.3407, 0.6714, 0.6463], ["O", 0.9812, 0.7877, 0.7535], ["O", 0.1547, 0.3063, 0.8067], ["Ge", 0.0314, 0.1327, 0.8159], ["O", 0.2076, 0.7255, 0.7572], ["Ge", 0.7219, 0.8165, 0.8858], ["O", 0.3306, 0.1876, 0.9591], ["O", 0.9466, 0.4144, 0.8064], ["O", 0.453, 0.9174, 0.8034], ["O", 0.8289, 0.1742, 0.9634], ["Sc", 0.3164, 0.693, 0.7282], ["O", 0.9586, 0.8227, 0.6906], ["Ge", 0.7716, 0.2972, 0.809], ["O", 0.3621, 0.3263, 0.7522], ["Sc", 0.205, 0.6882, 0.9306], ["Sc", 0.4687, 0.7568, 0.785], ["O", 0.0126, 0.5117, 0.6479], ["O", 0.4754, 0.7953, 0.6959], ["O", 0.6617, 0.3642, 0.7989], ["Sc", 0.4932, 0.4948, 0.8585], ["O", 0.9936, 0.9771, 0.6451], ["O", 0.1903, 0.354, 0.6459], ["O", 0.2667, 0.958, 0.8551], ["Sc", 0.9967, 0.8359, 0.9317], ["O", 0.5191, 0.1631, 0.731], ["O", 0.8192, 0.1624, 0.6453], ["Sc", 0.8228, 0.8411, 0.7814], ["O", 0.7062, 0.2055, 0.8432], ["O", 0.6622, 0.8512, 0.8004], ["O", 0.6977, 0.1096, 0.7004], ["Sc", 0.9936, 0.6481, 0.6734], ["O", 0.8448, 0.4484, 0.867], ["Ge", 0.6626, 0.5191, 0.7908], ["O", 0.3339, 0.6705, 0.9593], ["O", 0.3624, 0.8648, 0.9106], ["Sc", 0.2956, 0.1418, 0.8768], ["O", 0.868, 0.6705, 0.9598], ["Sc", 0.655, 0.9164, 0.7189], ["Sc", 0.4939, 0.659, 0.6687], ["Ge", 0.8537, 0.1504, 0.6808], ["O", 0.4637, 0.4822, 0.9039], ["O", 0.6468, 0.1114, 0.8961], ["O", 0.1736, 0.6575, 0.6944], ["O", 0.1316, 0.3088, 0.961], ["Sc", 0.8311, 0.5022, 0.9372], ["O", 0.6556, 0.5421, 0.7524], ["Sc", 0.3542, 0.0207, 0.936], ["O", 0.6543, 0.3446, 0.6518], ["O", 0.3036, 0.6318, 0.81], ["O", 0.8211, 0.6655, 0.6477], ["O", 0.5048, 0.3554, 0.695], ["Sc", 0.4822, 0.4925, 0.7271], ["O", 0.5107, 0.4937, 0.6476], ["Sc", 0.513, 0.3676, 0.9327], ["O", 0.6657, 0.3709, 0.9616], ["Sc", 0.5045, 0.0503, 0.7667], ["O", 0.504, 0.495, 0.8069], ["O", 0.5756, 0.8046, 0.9089], ["O", 0.1587, 0.8235, 0.6486], ["Sc", 0.437, 0.6065, 0.9294], ["O", 0.7623, 0.9756, 0.8698], ["Ge", 0.9775, 0.3049, 0.9475], ["O", 0.3315, 0.9957, 0.6937], ["Ge", 0.5302, 0.93, 0.894], ["O", 0.4464, 0.1847, 0.9072], ["O", 0.0002, 0.0131, 0.789], ["Ge", 0.191, 0.3975, 0.8852], ["O", 0.1758, 0.8297, 0.957], ["O", 0.8102, 0.5361, 0.696], ["O", 0.0132, 0.6549, 0.9098], ["Sc", 0.3294, 0.4251, 0.7843], ["O", 0.6922, 0.1409, 0.7881], ["Sc", 0.6584, 0.9965, 0.8253], ["O", 0.4916, 0.0088, 0.6496], ["O", 0.8305, 0.9782, 0.6892], ["Ge", 0.8464, 0.8497, 0.6651], ["Ge", 0.1029, 0.8997, 0.8386], ["O", 0.6426, 0.6346, 0.6945], ["O", 0.0118, 0.9918, 0.96], ["Sc", 0.1244, 0.4735, 0.8275], ["Sc", 0.6292, 0.2875, 0.8778], ["O", 0.4921, 0.885, 0.8572], ["O", 0.4721, 0.2993, 0.8578], ["O", 0.843, 0.825, 0.9099], ["O", 0.9991, 0.298, 0.6935], ["O", 0.9956, 0.473, 0.9581], ["Sc", 0.3326, 0.1497, 0.731], ["O", 0.4926, 0.5119, 0.96], ["O", 0.1383, 0.8255, 0.8076], ["O", 0.3398, 0.4997, 0.6946], ["O", 0.2054, 0.2521, 0.897], ["O", 0.2841, 0.0046, 0.7624], ["Sc", 0.3373, 0.8397, 0.6696], ["Sc", 0.1662, 0.0002, 0.6728], ["Sc", 0.1556, 0.1543, 0.9368], ["O", 0.9688, 0.2696, 0.9114], ["O", 0.6848, 0.4384, 0.9084], ["O", 0.0464, 0.3406, 0.8618], ["Sc", 0.819, 0.695, 0.7252], ["Ge", 0.9803, 0.6168, 0.8709], ["O", 0.307, 0.4799, 0.856], ["O", 0.3052, 0.1572, 0.6463], ["O", 0.9683, 0.764, 0.8582]]}, "definitions": "The barrier for holes is the channel's valence edge less the insulator's, and that for electrons is the insulator's conduction edge less the channel's. By our own rule, the glass's valence edge passes over one filled level for every 20 anions, which in oxides usually puts it 0.2 to 0.7 eV under the highest, and with nitrogen can put it further. Its conduction edge passes over up to as many empty levels that are spread over fewer than ten atoms.", "run_times": ["r²SCAN and HSE06 on the channel's crystal (4 atoms): 11 s on 16 vCPUs (Intel Xeon).", "melt, quench and vibrations of the glass with PET-MAD, 6 runs (106 atoms): 1,790 to 2,184 s each on 4 vCPUs (AMD EPYC).", "r²SCAN relaxation of the glass in the DFT code, 6 runs (106 atoms): 248 to 671 s each on 16 vCPUs (AMD EPYC, Intel Xeon).", "levels of the glass in the DFT code, once with HSE06 and twice with dielectric-dependent PBE0, 6 runs (106 atoms): 254 to 544 s each on 16 vCPUs (AMD EPYC, Intel Xeon).", "melt and quench of the insulator on the channel with PET-MAD, 10 runs (291 atoms): 584 to 1,786 s each on 16 vCPUs (AMD EPYC, Intel Xeon).", "r²SCAN relaxation of the stack in the DFT code, 10 runs (381 atoms): 307 to 1,155 s each on 16 vCPUs (AMD EPYC, Intel Xeon)."]}